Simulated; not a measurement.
{"subject": "A step of wet etching: the Ti–O bond of Ti(OH)₃–OTi(OH)₃, attacked in water by F⁻, with 3 further water molecules", "context": "The cluster is a free molecule that stands for one site of TiO₂, with no lattice to hold it. A metal starts with at most four neighbours here, fewer than it has in many solids, and so may react far more easily than its film. Its levels include its uptake of water, which is taken to be fast, so they aren't like for like with a nonmetal's. It can take up only the case's own few waters, which it shares with any second metal, so it may still have too few. The etchant is met in ammonium fluoride and buffered HF. Clusters and etchants are crossed systematically, so this needn't be a workable etch, and one step's rate isn't a film's etch rate.", "cluster_smiles": "[OH][Ti]([OH])([OH])[O:2][Ti:1]([OH])([OH])[OH]", "etchant_smiles": "[F-:3]", "numbered_atoms": "1 is the centre, 2 leaves it, and 3 or an atom like it attacks. Protons on N, O, S and halogens are free to move, so the names are of the starting forms.", "total_charge": -1, "method": {"search": "A learned potential (OrbMol-v2), with a correction for the solvent that we fitted to DFT, searched at random for the complexes, intermediates and saddles, with protons passing directly or by way of the other molecules. It kept only paths on which the named etchant breaks the named bond, though a water may bind the centre too, and which leave the cluster's other bonds whole. So an attack by another of the molecules, on another bond or on a capping group may be faster. It also left out structures with a further bridge to a metal, which can be much lower. Most of that search ran on a quicker network that we taught to copy the potential, which then refined the lowest. A second search tried more of the waters on each metal, and other ways of sharing them and their protons, at the minima and saddles of the likelier paths, and a third did so again at those that then seemed to decide the barrier. DFT converged those that seemed clearly lower, and ωB97M-V chose among them. B3LYP-D4 binds each of a metal's ligands about 10 kJ/mol more weakly than ωB97M-V. That, and its liking for H₃O⁺, were then allowed for in choosing those forms, the paths and the side wells. All structures are closed shells, so no path by way of radicals, or of the solid's own electrons and holes, was searched.", "structures_and_vibrations": "B3LYP-D4 in PySCF, in a C-PCM continuum of water with SMD's radii (but at least 2 Å for metals), then converged the lowest candidates, followed each saddle downhill to both its ends by relaxations in short steps, and gave the vibrations, by differences of its forces. Its basis is def2-SVP on H to F, and def2-TZVP on heavier atoms without the main groups' f functions, with diffuse functions on N, chalcogens and halogens. Every structure, vibration and energy here is from DFT or beyond. ", "energies": "Final energies are single points by PySCF, in the def2-TZVPD basis with density fitting, in SMD's continuum of water at 25 °C, with SMD18's radii for Br and I and at least 2 Å for each metal. Elements past Kr have def2's scalar-relativistic core potentials, and there is no other relativity, no spin–orbit coupling and no counterpoise correction. The second continuum is C-PCM, with 1.2 times the van der Waals radii (1.32 Å for H, and at least 2.4 Å for metals) and no surface tensions. The values in a vacuum are on the same structures. There most ions with two or more negative charges don't bind their last electrons, which only the basis holds in. CCSD(T) is a composite estimate of its basis limit in a vacuum, with ωB97M-V's solvation energy added: Hartree–Fock in quadruple zeta, MP2's correlation extrapolated from triple and quadruple zeta (both by PySCF), and Psi4's DLPNO-CCSD(T) less its local MP2 in triple zeta, with its normal cut-offs, but for a tight one on pairs and looser ones on triples. The bases are jun-cc-pV(n+d)Z for H, B to F and Al to Cl, cc-pwCVnZ for the d block, and aug-cc-pwCVnZ less its highest diffuse shell for the heavier p block, with core potentials from Cu on. The d block's outer cores and the heavier p block's d shells are correlated, and other cores are frozen. On 14 small reactions of ours, the local approximation was 0.014 eV (0.6% of their mean size) from canonical CCSD(T) on average, and at most 0.04 eV (3%), and bound every complex a little too weakly.", "charges_and_bond_orders": "Charges, Wiberg's bond orders (both in intrinsic atomic orbitals) and frontier levels are ωB97M-V's in SMD. Atoms are numbered by their lines in that point's own structure, and angles are in degrees.", "free_energies": "A free energy adds to each method's energy the zero-point and thermal terms of a rigid rotor and harmonic oscillator, with Grimme's free-rotor entropy for soft modes, at 1 mol/L. Each state is the lowest arrangement that was found for it, with no symmetry number or entropy of conformers, so values are for one bond. Changes of conformer and of hydrogen bonds, the moves of protons away from an intermediate's centre or within the reactants' and products' complexes, and a metal's uptake of water are all taken to be fast.", "barriers_and_rates": "The barrier is the largest rise in free energy along the path, from the separate reactants, their complex, or any intermediate that is reached before that rise's top. B3LYP-D4, with estimated thermal terms, judges which minima off the path are so reached. But where such a minimum seemed deep enough to raise the barrier, and its way in lay within about 30 kJ/mol of that top, ωB97M-V at 25 °C settles it for all methods. Every method's barrier is along the path that is lowest by ωB97M-V, which needn't be its own lowest. Rates are Eyring's, with no tunnelling or recrossing. The continuum is that of pure water at 25 °C at every temperature, which is a rough stand-in for a hot or concentrated bath, and its own entropy is counted in the energy. Bringing molecules together costs a gas's entropy here, so a barrier from the separate reactants probably grows too fast with temperature, by roughly 15 kJ/mol in 100 K, and these rates give no reliable activation energy."}, "known_errors": "These calculations missed their check against measurements, in every method. On 31 measured rates of molecules in water, ωB97M-V's barriers are 13 kJ/mol (17%) off on average, which is over a hundredfold in rate. It orders 49 of 53 clearly different pairs of molecules' rates rightly, but its differences are about as far off as the measured ones are large. Against 19 etch rates of Si, Ge and their compounds, each taken as one site's barrier, it's 27 kJ/mol (30%) off, and orders only 16 of 21 clear pairs rightly, so it doesn't predict selectivities. Its 22 activation energies are 30 kJ/mol (51%) too low on average. No molecule tested an oxidation, fluoride's attack on Si, or any bond of Si or Ge but Si–O, and nothing tested HfO₂, ZrO₂, a low-k film or any III–V compound but AlN. For metals, ωB97M-V's barriers are 15 kJ/mol (29%) too low on average for eight exchanges on dissolved Al and Ga. Against nine etch rates of metals' oxides they are 44 (54%) too low, and order only 8 of 14 clear pairs rightly. In our own tests, three new searches in place of the one, with an earlier and less thorough way of following them up, moved 102 barriers by 4 kJ/mol (6%) on average, 13 of them by over 10, and by at most 26. Converging and vibrating the structures again in a triple-zeta basis on every atom moved 21 smaller cases' barriers by 1.2 kJ/mol (1.4%) on average, and by at most 4. The forces leave out the grid's response. Adding it, on a finer grid, moved 34 structures' free energies by 0.3 kJ/mol on average (0.4% of a typical barrier), and by at most 3.", "separate_reactants": {"about": "The zero of every level is the cluster alone at 1 mol/L, and the etchant together with its waters at 1 mol/L, each in the continuum. Its metal has taken up no more water there, so the other levels include any that it then binds.", "cluster": {"centre": "Ti6", "centre's_charge": 1.53, "centre's_neighbours": [{"atoms": "Ti6–O5", "group": "O(Ti), which leaves", "length_ang": 1.803, "bond_order": 0.99, "charge": -0.75, "hydrogen_bonds_accepted": 0}, {"atoms": "Ti6–O7", "group": "OH", "length_ang": 1.813, "bond_order": 0.99, "charge": -0.79, "hydrogen_bonds_accepted": 0, "angle_from_the_leaving_atom": 113}, {"atoms": "Ti6–O8", "group": "OH", "length_ang": 1.843, "bond_order": 0.87, "charge": -0.8, "hydrogen_bonds_accepted": 1, "angle_from_the_leaving_atom": 102}, {"atoms": "Ti6–O9", "group": "OH", "length_ang": 1.822, "bond_order": 0.96, "charge": -0.8, "hydrogen_bonds_accepted": 0, "angle_from_the_leaving_atom": 112}], "highest_filled_eV": -11.124, "lowest_empty_eV": 0.459}, "etchant_with_its_waters": {"molecules": "F⁻ + 3 H₂O", "highest_filled_eV": -11.043, "imaginary_modes_counted_as_real_per_cm": ["44i"]}}, "mechanism": "binding first: the metal takes a new group, beside its waters or in place of one, and the bond breaks afterwards", "lowest_path_found": [{"point": "the reactants' complex", "molecules": "Ti₂H₆O₇ + F⁻ + 3 H₂O", "free_energy_at_25_C_kJ_per_mol": {"ωB97M-V": 11.0, "PBE0-D3(BJ)": 0.0, "r²SCAN-D4": -5.2, "LC-ωPBE-D3(BJ)": 13.5, "ωB97M-V in C-PCM": -0.2}, "energy_without_thermal_terms_by_ωB97M-V_kJ_per_mol": -78.7, "centre": "Ti6", "centre's_charge": 1.5, "centre's_neighbours": [{"atoms": "Ti6–O5", "group": "O(Ti), which leaves", "length_ang": 1.833, "bond_order": 0.87, "charge": -0.79, "hydrogen_bonds_accepted": 0}, {"atoms": "Ti6–O7", "group": "OH", "length_ang": 1.826, "bond_order": 0.92, "charge": -0.81, "hydrogen_bonds_accepted": 1, "angle_from_the_leaving_atom": 106}, {"atoms": "Ti6–O8", "group": "OH", "length_ang": 1.815, "bond_order": 1.01, "charge": -0.81, "hydrogen_bonds_accepted": 0, "angle_from_the_leaving_atom": 110}, {"atoms": "Ti6–O9", "group": "OH", "length_ang": 1.814, "bond_order": 1.01, "charge": -0.81, "hydrogen_bonds_accepted": 0, "angle_from_the_leaving_atom": 111}]}, {"point": "saddle 1", "what": "Between the two ends of its descents, Ti6–F10 forms.", "unstable_mode_per_cm": "116i", "that_mode_mostly_changes": ["Ti6–F10"], "free_energy_at_25_C_kJ_per_mol": {"ωB97M-V": 15.1, "PBE0-D3(BJ)": 18.3, "r²SCAN-D4": 3.5, "LC-ωPBE-D3(BJ)": 24.2, "ωB97M-V in C-PCM": -3.2}, "energy_without_thermal_terms_by_ωB97M-V_kJ_per_mol": -74.0, "centre": "Ti6", "centre's_charge": 1.49, "centre's_neighbours": [{"atoms": "Ti6–O5", "group": "O(Ti), which leaves", "length_ang": 1.83, "bond_order": 0.88, "charge": -0.77, "hydrogen_bonds_accepted": 0}, {"atoms": "Ti6–O7", "group": "OH", "length_ang": 1.847, "bond_order": 0.89, "charge": -0.85, "hydrogen_bonds_accepted": 0, "angle_from_the_leaving_atom": 113}, {"atoms": "Ti6–O8", "group": "OH", "length_ang": 1.828, "bond_order": 0.95, "charge": -0.83, "hydrogen_bonds_accepted": 0, "angle_from_the_leaving_atom": 114}, {"atoms": "Ti6–O9", "group": "OH", "length_ang": 1.807, "bond_order": 1.05, "charge": -0.79, "hydrogen_bonds_accepted": 0, "angle_from_the_leaving_atom": 104}, {"atoms": "Ti6–F10", "group": "F", "length_ang": 2.736, "bond_order": 0.08, "charge": -0.68, "hydrogen_bonds_accepted": 3, "angle_from_the_leaving_atom": 79}]}, {"point": "intermediate 1", "what": "an intermediate with the bond whole, and a new group other than water on the metal", "molecules": "Ti₂H₆O₇F⁻ + 3 H₂O", "free_energy_at_25_C_kJ_per_mol": {"ωB97M-V": -13.9, "PBE0-D3(BJ)": -12.1, "r²SCAN-D4": -22.2, "LC-ωPBE-D3(BJ)": -7.9, "ωB97M-V in C-PCM": -30.0}, "energy_without_thermal_terms_by_ωB97M-V_kJ_per_mol": -112.8, "centre": "Ti6", "centre's_charge": 1.53, "centre's_neighbours": [{"atoms": "Ti6–O5", "group": "O(Ti), which leaves", "length_ang": 1.775, "bond_order": 1.11, "charge": -0.78, "hydrogen_bonds_accepted": 0}, {"atoms": "Ti6–O7", "group": "OH₂", "length_ang": 2.191, "bond_order": 0.3, "charge": -0.75, "hydrogen_bonds_accepted": 0, "angle_from_the_leaving_atom": 90}, {"atoms": "Ti6–O8", "group": "OH", "length_ang": 1.844, "bond_order": 0.92, "charge": -0.83, "hydrogen_bonds_accepted": 0, "angle_from_the_leaving_atom": 115}, {"atoms": "Ti6–O9", "group": "OH", "length_ang": 1.89, "bond_order": 0.77, "charge": -0.83, "hydrogen_bonds_accepted": 1, "angle_from_the_leaving_atom": 114}, {"atoms": "Ti6–F10", "group": "F", "length_ang": 1.852, "bond_order": 0.7, "charge": -0.56, "hydrogen_bonds_accepted": 0, "angle_from_the_leaving_atom": 99}]}, {"point": "saddle 2", "what": "Between the two ends of its descents, Ti6–O5 breaks.", "unstable_mode_per_cm": "41i", "that_mode_mostly_changes": ["O5–Ti6"], "free_energy_at_25_C_kJ_per_mol": {"ωB97M-V": 26.0, "PBE0-D3(BJ)": 49.2, "r²SCAN-D4": 26.7, "LC-ωPBE-D3(BJ)": 34.1, "ωB97M-V in C-PCM": 20.8}, "energy_without_thermal_terms_by_ωB97M-V_kJ_per_mol": -72.5, "centre": "Ti6", "centre's_charge": 1.41, "centre's_neighbours": [{"atoms": "Ti6–O5", "group": "O(Ti), which leaves", "length_ang": 2.7, "bond_order": 0.09, "charge": -0.72, "hydrogen_bonds_accepted": 1}, {"atoms": "Ti6–O3", "group": "OH", "length_ang": 1.945, "bond_order": 0.64, "charge": -0.85, "hydrogen_bonds_accepted": 1, "angle_from_the_leaving_atom": 89}, {"atoms": "Ti6–F10", "group": "F", "length_ang": 1.909, "bond_order": 0.56, "charge": -0.64, "hydrogen_bonds_accepted": 0, "angle_from_the_leaving_atom": 78}, {"atoms": "Ti6–O11", "group": "OH₂", "length_ang": 2.244, "bond_order": 0.25, "charge": -0.74, "hydrogen_bonds_accepted": 0, "angle_from_the_leaving_atom": 63}, {"atoms": "Ti6–O12", "group": "O", "length_ang": 1.661, "bond_order": 1.84, "charge": -0.76, "hydrogen_bonds_accepted": 0, "angle_from_the_leaving_atom": 165}, {"atoms": "Ti6–O13", "group": "OH", "length_ang": 1.971, "bond_order": 0.58, "charge": -0.87, "hydrogen_bonds_accepted": 1, "angle_from_the_leaving_atom": 75}]}, {"point": "the products' complex", "molecules": "TiH₇O₅F + TiH₃O₄⁻ + H₂O", "free_energy_at_25_C_kJ_per_mol": {"ωB97M-V": 4.6, "PBE0-D3(BJ)": 17.6, "r²SCAN-D4": 2.3, "LC-ωPBE-D3(BJ)": 14.4, "ωB97M-V in C-PCM": -7.5}, "energy_without_thermal_terms_by_ωB97M-V_kJ_per_mol": -93.1, "centre": "Ti6", "centre's_charge": 1.51, "centre's_neighbours": [{"atoms": "Ti6–O5", "group": "OH(Ti), which leaves", "length_ang": 3.902, "bond_order": 0, "charge": -0.84, "hydrogen_bonds_accepted": 2}, {"atoms": "Ti6–O7", "group": "OH₂", "length_ang": 2.301, "bond_order": 0.24, "charge": -0.76, "hydrogen_bonds_accepted": 0}, {"atoms": "Ti6–O8", "group": "OH", "length_ang": 1.85, "bond_order": 0.92, "charge": -0.81, "hydrogen_bonds_accepted": 0}, {"atoms": "Ti6–O9", "group": "OH", "length_ang": 1.834, "bond_order": 0.98, "charge": -0.81, "hydrogen_bonds_accepted": 0}, {"atoms": "Ti6–F10", "group": "F", "length_ang": 1.876, "bond_order": 0.63, "charge": -0.59, "hydrogen_bonds_accepted": 0}, {"atoms": "Ti6–O12", "group": "OH", "length_ang": 1.864, "bond_order": 0.89, "charge": -0.82, "hydrogen_bonds_accepted": 0}, {"atoms": "Ti6–O13", "group": "OH₂", "length_ang": 2.373, "bond_order": 0.21, "charge": -0.77, "hydrogen_bonds_accepted": 0}]}], "barrier": {"at_25_C_kJ_per_mol": {"ωB97M-V": 39.9, "PBE0-D3(BJ)": 61.3, "r²SCAN-D4": 49.0, "LC-ωPBE-D3(BJ)": 42.0, "ωB97M-V in C-PCM": 50.8}, "range_over_the_methods_kJ_per_mol": 21.4, "that_range_as_percent_of_ωB97M-V's_barrier": 54, "by_ωB97M-V_it_runs": "from intermediate 1 to saddle 2", "its_parts_by_ωB97M-V_kJ_per_mol": {"energy_in_a_vacuum": 161.7, "the_continuum": -121.4, "zero_point_energy": -3.1, "thermal_enthalpy": -1.0, "minus_T_times_entropy": 3.7}, "the_same_rise_by_the_structures'_B3LYP-D4_kJ_per_mol": 62.6}, "rates": [{"celsius": 25, "barrier_by_ωB97M-V_kJ_per_mol": 39.9, "log10_of_the_rate_per_second_with_1_mol_per_L_of_etchant": {"ωB97M-V": 5.8, "PBE0-D3(BJ)": 2.1, "r²SCAN-D4": 4.2, "LC-ωPBE-D3(BJ)": 5.4, "ωB97M-V in C-PCM": 3.9}}, {"celsius": 80, "barrier_by_ωB97M-V_kJ_per_mol": 40.0, "log10_of_the_rate_per_second_with_1_mol_per_L_of_etchant": {"ωB97M-V": 6.9, "PBE0-D3(BJ)": 3.6, "r²SCAN-D4": 5.6, "LC-ωPBE-D3(BJ)": 5.8, "ωB97M-V in C-PCM": 5.3}}], "ways_into_side_wells": [{"from": "intermediate 1", "to": "an intermediate with the bond whole, and a new group other than water on the metal", "point": "saddle 3", "what": "Between the two ends of its descents, H17 moves from O11 to O5.", "unstable_mode_per_cm": "348i", "that_mode_mostly_changes": ["O5–H17", "O11–H17"], "free_energy_at_25_C_kJ_per_mol": {"ωB97M-V": 31.2, "PBE0-D3(BJ)": 26.6, "r²SCAN-D4": 16.8, "LC-ωPBE-D3(BJ)": 29.1, "ωB97M-V in C-PCM": 24.7}, "energy_without_thermal_terms_by_ωB97M-V_kJ_per_mol": -61.8, "centre": "Ti6", "centre's_charge": 1.42, "centre's_neighbours": [{"atoms": "Ti6–O5", "group": "O(Ti), which leaves", "length_ang": 1.941, "bond_order": 0.61, "charge": -0.85, "hydrogen_bonds_accepted": 1}, {"atoms": "Ti6–O7", "group": "O", "length_ang": 1.664, "bond_order": 1.8, "charge": -0.78, "hydrogen_bonds_accepted": 0, "angle_from_the_leaving_atom": 110}, {"atoms": "Ti6–O8", "group": "OH", "length_ang": 1.931, "bond_order": 0.69, "charge": -0.85, "hydrogen_bonds_accepted": 1, "angle_from_the_leaving_atom": 95}, {"atoms": "Ti6–O9", "group": "OH₂", "length_ang": 2.283, "bond_order": 0.24, "charge": -0.74, "hydrogen_bonds_accepted": 0, "angle_from_the_leaving_atom": 83}, {"atoms": "Ti6–F10", "group": "F", "length_ang": 1.885, "bond_order": 0.59, "charge": -0.62, "hydrogen_bonds_accepted": 0, "angle_from_the_leaving_atom": 131}], "other_changing_bonds": [{"atoms": "O5–H17", "length_ang": 1.31, "bond_order": 0.33}, {"atoms": "O11–H17", "length_ang": 1.127, "bond_order": 0.5}]}], "net_reaction": {"about": "That bond's reaction with the neutral reagent, between separate molecules in the continuum with no explicit water, each at 1 mol/L but for water, which is pure. Against eight measured equilibria, ωB97M-V's net reactions are 28 kJ/mol (109%) too favourable for the four in which HF replaces a borate's OH, and 6 (47%) off on average for the rest. Against the NBS tables (Wagman et al., J. Phys. Chem. Ref. Data 11, Suppl. 2, 1982), ωB97M-V in SMD hydrates a lone HF 14 kJ/mol (43%) too weakly, and a water 4 kJ/mol (16%) too strongly, which by itself makes the side with HF too high.", "smiles": "F + [OH][Ti]([OH])([OH])[O][Ti]([OH])([OH])[OH] >> [OH][Ti]([OH])([OH])[F] + [OH][Ti]([OH])([OH])[OH]", "free_energy_at_25_C_kJ_per_mol": {"ωB97M-V": -37.7, "PBE0-D3(BJ)": -33.2, "r²SCAN-D4": -36.6, "LC-ωPBE-D3(BJ)": -39.4, "CCSD(T)": -19.1, "ωB97M-V in C-PCM": -35.1}, "energy_without_thermal_terms_by_ωB97M-V_kJ_per_mol": -18.0}, "other_saddles_or_held_points": {"about": "These are the structures' own B3LYP-D4 energies, with no thermal terms, above the reactants' complex. None is on the paths above.", "list": [{"between": ["the products' complex", "an intermediate with the bond whole, and a new group other than water on the metal"], "is_a_saddle": true, "energy_kJ_per_mol": 21.0, "changing_bonds_ang": ["O–Ti 2.78"]}]}, "starts_in_the_search": 10041, "series": ["M(OH)₃–OM(OH)₃, in which what changes is the element M", "Ti(OH)₃–OTi(OH)₃ with each etchant"], "structures_ang": {"the separate cluster": ["O -1.790 0.089 1.139", "Ti -1.067 1.429 0.166", "O -0.587 2.858 1.194", "O -2.197 2.038 -1.131", "O 0.405 0.627 -0.563", "Ti 1.207 -0.985 -0.468", "O 2.856 -0.917 0.282", "O 0.030 -1.947 0.574", "O 1.415 -1.752 -2.107", "H -1.312 -0.775 1.121", "H -0.229 2.789 2.094", "H -2.827 1.477 -1.610", "H 3.134 -0.312 0.989", "H 0.258 -2.747 1.076", "H 0.703 -1.872 -2.757"], "the reactants' complex": ["O 0.114 -1.717 -1.997", "Ti 1.304 -1.679 -0.651", "O 0.657 -2.557 0.814", "O 2.888 -2.484 -1.125", "O 1.550 0.063 -0.194", "Ti 0.441 1.467 0.202", "O -1.254 0.789 0.137", "O 0.631 2.767 -1.050", "O 0.784 2.115 1.862", "F -1.794 -0.055 -2.214", "O -1.314 -1.123 2.076", "O 0.293 0.286 3.819", "O -0.663 2.025 -3.317", "H -0.663 -1.080 -2.120", "H -0.097 -2.156 1.314", "H 3.186 -2.577 -2.044", "H -1.552 0.450 -0.768", "H 0.219 2.579 -1.940", "H 0.643 1.515 2.644", "H -2.196 -1.463 2.286", "H -1.436 -0.443 1.364", "H -0.348 -0.258 3.300", "H -0.215 0.627 4.570", "H -0.075 1.704 -4.017", "H -1.104 1.208 -2.950"], "saddle 1": ["O -2.166 0.706 -0.820", "Ti -1.383 0.320 1.225", "O -2.433 1.780 1.699", "O -2.240 -1.317 0.996", "O 0.216 0.572 0.406", "Ti 1.566 -0.216 -0.547", "O 1.106 -1.863 -1.245", "O 2.402 0.919 -1.710", "O 2.813 -0.600 0.704", "F -0.421 -0.099 -2.423", "O 0.936 1.414 -3.991", "O -0.707 -0.007 2.936", "O 1.892 -0.750 3.238", "H -1.503 0.369 -1.514", "H -2.175 -1.969 1.711", "H -2.909 2.251 0.997", "H 0.408 -1.646 -1.900", "H 2.004 1.160 -2.582", "H -1.283 -0.185 3.697", "H 0.323 0.809 -3.483", "H 2.526 -0.690 1.657", "H 1.225 0.901 -4.761", "H -3.025 0.309 -1.030", "H 0.933 -0.508 3.163", "H 1.896 -1.658 3.579"], "intermediate 1": ["O 0.048 -2.459 3.012", "Ti -0.056 -1.822 1.258", "O -1.842 -1.920 0.647", "O 0.939 -2.729 0.244", "O 0.459 -0.006 1.238", "Ti 1.343 1.258 0.361", "O 0.282 0.711 -1.476", "O 2.815 0.681 -0.586", "O 0.372 2.864 0.139", "F 2.346 1.951 1.756", "O 1.737 -1.520 -2.002", "O -2.208 2.460 0.993", "O -2.298 0.374 -0.837", "H 0.626 -3.199 3.253", "H -2.107 -2.619 0.030", "H -2.385 1.109 -0.187", "H 0.638 -0.135 -1.838", "H -2.731 3.249 0.789", "H -2.207 -0.440 -0.285", "H -0.694 0.574 -1.306", "H 1.798 -2.124 -2.756", "H -1.282 2.688 0.730", "H 0.231 3.199 -0.761", "H 1.462 -2.068 -1.214", "H 2.714 -0.076 -1.200"], "saddle 2": ["O -1.113 -1.000 -1.136", "Ti 0.114 -1.219 0.681", "O -1.392 1.534 -1.517", "O 0.595 -3.297 -0.635", "O -0.132 0.328 1.293", "Ti -0.502 2.585 -0.142", "O 1.554 -0.541 -0.789", "O 1.529 -1.851 1.778", "O -1.352 -2.194 1.403", "F -2.062 2.551 0.958", "O 0.470 2.808 1.868", "O -0.471 4.144 -0.713", "O 1.306 1.972 -0.632", "H -2.000 -1.366 -1.001", "H -1.269 1.805 -2.438", "H -0.125 3.212 2.520", "H 0.409 1.830 2.026", "H 1.510 0.489 -0.806", "H 1.401 -0.846 -1.695", "H -0.131 -3.493 -1.248", "H 0.663 -4.084 -0.071", "H -1.246 -0.009 -1.340", "H -1.397 -3.136 1.178", "H 1.827 2.552 -1.204", "H 1.814 -2.770 1.662"], "the products' complex": ["O -1.334 1.381 -1.648", "Ti 0.215 2.346 -1.172", "O -0.050 3.037 0.569", "O 0.547 3.562 -2.259", "O 1.637 1.075 -1.105", "Ti 0.010 -2.271 0.072", "O -1.590 -0.620 0.154", "O -1.218 -3.412 -0.709", "O 0.589 -1.455 -1.466", "F -0.563 -2.406 1.853", "O -0.730 1.032 2.209", "O 1.441 -3.422 0.386", "O 1.260 -0.529 1.090", "H -1.855 1.523 -2.451", "H 0.005 3.977 0.791", "H 1.534 0.101 0.381", "H -1.466 -0.076 0.964", "H -1.574 -4.167 -0.214", "H 2.493 1.234 -1.530", "H -1.006 1.274 3.105", "H -1.553 0.037 -0.588", "H 2.104 -3.544 -0.312", "H 0.977 -0.551 -1.509", "H 0.652 -0.006 1.661", "H -0.525 1.879 1.728"], "saddle 3": ["O -1.597 2.496 -1.395", "Ti -1.703 1.193 -0.018", "O -2.032 2.034 1.621", "O -2.866 0.015 -0.347", "O -0.003 0.396 -0.015", "Ti 1.750 1.222 0.104", "O 1.659 2.647 0.957", "O 2.437 -0.033 1.401", "O 1.075 2.281 -1.802", "F 3.278 1.048 -0.987", "O 0.100 -1.975 -0.570", "O 1.900 -2.614 1.194", "O -2.409 -2.599 -0.160", "H -2.171 2.464 -2.174", "H -2.784 1.791 2.180", "H -2.670 -1.633 -0.194", "H 0.049 -0.874 -0.331", "H 2.178 -1.654 1.310", "H 1.262 1.773 -2.607", "H -0.821 -2.340 -0.369", "H 0.764 -2.354 0.094", "H 2.677 -3.070 0.835", "H 0.090 2.423 -1.795", "H -2.611 -2.889 0.743", "H 2.448 0.250 2.326"]}, "run_times": ["search by a learned potential (OrbMol-v2) plus a model of solvation (25 atoms): 740 s on 32 vCPUs (AMD EPYC).", "convergence of saddles, with the descents to their ends, by B3LYP-D4 in C-PCM water, in PySCF, 11 runs (25 atoms): 232 to 995 s each on 16 vCPUs (AMD EPYC, Intel Xeon).", "relaxation of the lowest candidates by B3LYP-D4 in C-PCM water, in PySCF, 6 runs (25 atoms): 110 to 663 s each on 16 vCPUs (AMD EPYC).", "search by a learned potential (OrbMol-v2) plus a model of solvation, 5 runs (10 to 25 atoms): 97 to 1,441 s each on 16 vCPUs (AMD EPYC, Intel Xeon).", "vibrations by B3LYP-D4 in C-PCM water, in PySCF, 6 runs (25 atoms): 687 to 986 s each on 32 vCPUs (AMD EPYC, Intel Xeon).", "def2-TZVPD single points in PySCF, in four functionals in SMD water, and in ωB97M-V also in C-PCM and a vacuum, 14 runs (25 atoms): 809 to 1,322 s each on 8 vCPUs (AMD EPYC, Intel Xeon).", "relaxation of the lowest candidates by B3LYP-D4 in C-PCM water, in PySCF (15 atoms): 377 s on 8 vCPUs (Intel Xeon).", "vibrations by B3LYP-D4 in C-PCM water, in PySCF (15 atoms): 313 s on 16 vCPUs (AMD EPYC).", "relaxation of the lowest candidates by B3LYP-D4 in C-PCM water, in PySCF, 4 runs (2 to 10 atoms): 12 to 163 s each on 4 vCPUs (AMD EPYC, Intel Xeon).", "vibrations by B3LYP-D4 in C-PCM water, in PySCF, 4 runs (2 to 10 atoms): 7 to 149 s each on 4 vCPUs (AMD EPYC, Intel Xeon).", "search by a learned potential (OrbMol-v2) plus a model of solvation, 3 runs (2 to 9 atoms): 11 to 205 s each on 4 vCPUs (AMD EPYC, Intel Xeon).", "def2-TZVPD single points in PySCF, in four functionals in SMD water, and in ωB97M-V also in C-PCM and a vacuum, 5 runs (2 to 15 atoms): 11 to 500 s each on 4 vCPUs (AMD EPYC, Intel Xeon)."]}